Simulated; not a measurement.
{"formula": "Al2(CN2)3", "space_group": "R-3c", "property": "point defect", "of": {"defect": "N vacancy"}, "method": {"name": "HSE06 supercell at one k-point, with the atoms held where r²SCAN left them after a search in PBEsol, and corrected for its size", "program": "VASP 6.6.1, with our DFT code for the band gap and the permittivities, and pydefect 0.10.1 for the correction", "known_error": "Seven anion vacancies' levels were 0.5 eV from measured ones on average."}, "notes": ["Charges from +3 to +1 were calculated, in a supercell of 88 atoms whose images lie 10.9 Å apart. There, at one mean-value k-point, away from Γ, VASP relaxed four defect structures with PBEsol, and then, with r²SCAN, the best at each charge that the defect held. A relaxation stops, often at its first step in the second functional, once it is predicted to gain under 4 meV more in the first or 8 meV in the second, and that gain is counted. One that runs out of steps may have up to 50 meV left. The size correction (after Kumagai and Oba) uses a static permittivity of 5.9 to 14.1 by axis.", "The remaining notes are on the crystal's structure and ground state.", "The gap in r²SCAN is typically 20 to 30% too narrow, by our tests."], "caution": "Some of these results are doubtful; see the notes after them.", "values": {"host_band_gap_eV": 4.17, "stable_charges": [1, 0], "further_charges_may_be_stable": true, "transition_levels": [{"charges": "+1/0", "above_valence_band_eV": null, "below_conduction_band_eV": null}]}, "structure": {"cell": {"a": 5.429, "c": 27.472}, "sites": [["Al", "12c", 0, 0, 0.1652], ["C", "18e", 0.3137, 0, 0.25], ["N", "36f", 0.001, 0.3874, 0.54]], "relaxed_in": "r²SCAN", "starting_structure": "a calculated one from the Alexandria database"}, "ground_state": {"method": "r²SCAN", "program": "our DFT code", "energy_above_hull_meV_per_atom": 70, "magnetic_order": "none"}, "notes_on_the_results": {"notes": ["VASP then ran HSE06 on two of the defect's structures and on the perfect cell, with the atoms held. Those are the states that were stable in r²SCAN or might become so, and the hybrid hasn't tested any other charge. The valence-band top is the perfect cell's highest level, moved by r²SCAN's step from its k-point to the true top, and the gap of 4.2 eV is HSE06's by our DFT code.", "As the Fermi level rises through the gap, the defect's charge goes from +1 to 0. (+1/0) isn't settled: at a charge of 0, the study in r²SCAN, with self-interaction taken out, traps its electron, and the hybrid binds it less than that study does, and by under 0.6 eV if at all, on a structure from that study. It isn't known whether the defect can turn negative.", "Counting from the valence-band top, the study from r²SCAN's energies, in the same gap, has (+1/0) at 3.19 eV. That study's energy at a charge of 0 isn't plain r²SCAN's, whose self-interaction tends to spread a carrier. The trapped electron's energy is taken from its orbital, as calculated in the same structure without that carrier.", "At a charge of +1, its nearest C (at first 1.22 Å away) moves about 0.4 Å inwards.", "With self-interaction taken out, the study in r²SCAN traps an electron 0.99 eV from the conduction-band bottom, at a charge of 0. Methods can differ by half an eV or more on such a carrier, even on one structure.", "These further numbers aren't settled. A state at a charge of 0 isn't counted, since a carrier is bound less than in r²SCAN with its self-interaction taken out. If it is counted, then by HSE06's own states, at +1 and 0, (+1/0) lies 0.17 eV below the conduction-band bottom.", "No starting structure put a second electron into the first one's distortion, so a state with two may lie lower than any here, which would deepen its level or add one.", "HSE06 often makes so wide a gap too narrow, by a few tenths of an eV or, in the widest, by over 2 eV, so levels may lie further from one edge or both than is given, and one just inside the true gap may be missed."]}, "run_times": {"this_property": ["Our DFT code, r²SCAN single point (22 atoms, 49 k-points): 4 s on 4 vCPUs (AMD EPYC 9R45).", "Our DFT code, HSE06 single point with band energies (22 atoms, 25 k-points, bands at 2 k-points): 28 s on 16 vCPUs (AMD EPYC).", "Our DFT code, r²SCAN single point with band energies (22 atoms, 108 k-points, bands at 4 k-points): 8 s on 4 vCPUs (AMD EPYC).", "Our DFT code, r²SCAN DFPT Γ-point phonons, permittivity and Born charges with their ground state (22 atoms, 49 k-points, further k-points of its own for the field's response): 25 s on 16 vCPUs (AMD EPYC).", "pydefect, finite-size charge corrections, 11 runs: 2 to 3 s each on 4 vCPUs, summing to 26 s.", "Its runs, timed or not, include those on the perfect crystal, and the semilocal search for the defect's structures."]}}